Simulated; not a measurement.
{"formula": "MgHgTe2", "space_group": "I-42d", "property": "point defect", "of": {"defect": "Hg vacancy"}, "method": {"name": "r²SCAN+rVV10 supercell at one k-point, searched from several starting structures in PBEsol, corrected for its size, and set against HSE06's band edges", "program": "VASP 6.6.1, with our DFT code for the band edges and the permittivity, and pydefect 0.10.1 for the correction", "known_error": "This sort of defect wasn't checked systematically, but donors' levels deeper than 0.1 eV were 0.4 eV from measured ones on average, and anion vacancies' 0.6 eV, and localised holes were up to 0.8 eV too deep; formation energies were 0.5 eV off for Schottky and Frenkel pairs, nearly all in halides, and a like calculation of neutral oxygen vacancies was 0.8 eV off."}, "notes": ["Charges from +4 to −2 were calculated, in a supercell of 48 atoms whose images lie 12.1 Å apart. There, at one mean-value k-point, away from Γ, VASP relaxed 32 defect structures with PBEsol, and then, with r²SCAN+rVV10, the best at each charge that the defect held. A relaxation stops, often at its first step in the second functional, once it is predicted to gain under 4 meV more in the first or 8 meV in the second, and that gain is counted. One that runs out of steps may have up to 50 meV left. The size correction (after Kumagai and Oba) uses a static permittivity of 12.3 to 13.8 by axis.", "The remaining notes are on the crystal's structure and ground state.", "The gap in r²SCAN+rVV10 is typically 20 to 30% too narrow, by our tests.", "With spin–orbit coupling a gap in r²SCAN+rVV10 is usually too narrow, so it needn't be nearer the real one than the gap without."], "caution": "Some of these results are doubtful; see the notes after them.", "values": {"host_band_gap_eV": 1.63, "stable_charges": [2, 0, -1, -2], "further_charges_may_be_stable": true, "transition_levels": [{"charges": "+2/0", "above_valence_band_eV": 0.25, "below_conduction_band_eV": 1.38}, {"charges": "0/-1", "above_valence_band_eV": null, "below_conduction_band_eV": null}, {"charges": "-1/-2", "above_valence_band_eV": 0.67, "below_conduction_band_eV": 0.96, "kind": "hole localised at the defect"}], "formation_energy_with_fermi_level_at_valence_band_top_eV": {"+4": 1.96, "+3": 1.57, "+2": 1.5, "0": 2.0, "-1": 2.27, "-2": 2.94}, "formation_energy_with_fermi_level_in_mid_gap_eV": 1.31, "growth_for_these_energies": {"favours_the_defect": "most", "chemical_potentials_from_elements_at_0_K_eV": {"Hg": -0.23}, "in_equilibrium_with": ["the phases into which the crystal would decompose, in its place", "solid HgTe from the Materials Project", "solid MgTe from the Materials Project", "solid MgTe₂ from the Materials Project"]}, "opposite_growth": {"chemical_potentials_from_elements_at_0_K_eV": {"Hg": 0.0}, "in_equilibrium_with": ["the phases into which the crystal would decompose, in its place", "elemental Hg"], "adds_to_formation_energy_eV": 0.23}, "unpaired_electrons": {"+2": 0, "0": 0, "-1": 1, "-2": 0}, "capture_of_a_carrier": {"charge_before": -1, "captures": "electron", "zero_phonon_line_eV": 0.96, "relaxation_energy_eV": 0.41, "mean_phonon_energy_meV": 17, "huang_rhys_factor": 24.0, "classical_barrier_to_nonradiative_capture_eV": 0.18, "emission_peak_if_radiative_eV": 0.55, "emission_width_at_300_K_eV": 0.35}}, "structure": {"cell": {"a": 6.464, "c": 13.029}, "sites": [["Mg", "4a", 0, 0, 0], ["Hg", "4b", 0, 0, 0.5], ["Te", "8d", 0.2431, 0.25, 0.125]], "relaxed_in": "r²SCAN+rVV10", "starting_structure": "a calculated one from the Alexandria database"}, "ground_state": {"method": "r²SCAN+rVV10", "program": "our DFT code", "energy_above_hull_meV_per_atom": 15, "magnetic_order": "none"}, "notes_on_the_results": {"notes": ["Aligned by the mean electrostatic potential, HSE06's valence-band top lies 0.24 eV below r²SCAN+rVV10's, and its conduction-band bottom 0.14 eV above r²SCAN+rVV10's, whose gap is 1.25 eV with the supercell's settings. These values leave out spin–orbit coupling, which narrows the ground state's gap by 0.24 eV. Unless it is said below, a deep level stays put while those edges move, so its depth changes by that edge's shift.", "The level (+2/0) takes more than one electron at once, and there the charge +1 lies at most 0.25 eV higher (which is what a free hole adds to the charge of 0), so the size of any negative U isn't known. The level (0/−1) isn't settled, since if the localised hole comes out too deep, it comes out too near the valence band. The crossing (0/−2) doesn't depend on that, and lies 0.47 eV above the valence-band top. At the level (−1/−2) the hole is localised on a single Te (one with 1 Hg and 2 Mg neighbours). Its energy is taken from the orbital that it empties, in the distorted cell with that orbital filled, since r²SCAN would spread it out, and moves with the valence-band top from r²SCAN to HSE06.", "At a charge of −2, its 4 nearest Te (at first 2.83 Å away) move about 0.3 Å inwards. At a charge of 0, one Te atom nearby moves 1.0 Å towards the site, and then has 1 Te at 2.81 Å and 2 Mg at 2.86 Å, while one other Te atom moves 0.8 Å towards the site. At a charge of +2, one Te atom nearby moves 3.5 Å, into the empty site, and then has 3 Te at 2.94 Å. At a charge of −1 the defect has the localised hole. 62% of its orbital is on one Te, with 6% on another Te, 4.3 Å away. The first Te's 2 bonds to Mg, of 2.75 Å, lengthen by 0.08 Å, and its bond to Hg, of 2.74 Å, lengthens by 0.11 Å. The Te moves 0.47 Å relative to those neighbours.", "At a charge of +4 it or the atoms near it can rearrange, but the best such structure that was found misses being stable by 0.46 eV where it comes nearest: one Te atom nearby moves 2.8 Å, into the empty site, and then has 3 Te at 2.80 Å.", "These energies put the crystal 15 meV per atom above its competing phases of other formulas, which is within the functional's error, so it is taken as level with them, which narrows the chemical potentials' range or fixes them.", "At a charge of −1 the defect can capture an electron from the conduction-band bottom, which frees 0.96 eV. The atoms then move, by 8.2 amu^½ Å in mass-weighted distance, and give 0.41 eV to phonons, so the emission peaks at 0.55 eV. Of that relaxation, 0.10 eV is the correction for the cell's size, mostly for the ions' polarisation beyond it. The motion and its forces are only those within the cell. By the forces that set off that motion, the phonons' mean energy is 17 meV, and so the Huang–Rhys factor is 24. That makes the band 0.20 eV wide at half its height in the cold, and 0.35 eV at 300 K. The two states' parabolas cross 0.18 eV up, which is the classical barrier to capture without light. Any error in HSE06's gap passes into these energies. Stiff modes rule the phonons' mean energy, so the Huang–Rhys factor is a lower bound. In our tests in GaN, this method's emission peaks were 0.15 to 0.9 eV too low.", "At a charge of 0 or above, the vacancy's holes can bond the anions around it in many ways. So further starting structures brought those anions together, or moved one towards the empty site. The most promising new structures, if any, were also relaxed in r²SCAN+rVV10, and count where it finds them clearly lower. A still lower one isn't ruled out. That near the valence-band top, and at so high a charge, (+2/0) may not lie in the gap at all, given the error of the correction for the cell's size.", "With the Fermi level at the valence-band top, Mg on Hg's site and a distant vacancy of Mg together cost 0.7 eV less, so there this vacancy may turn into such a pair.", "These numbers aren't settled, and are only for information. Counted from the valence-band top, the runs put the level (0/−1) at 0.27 eV.", "With the Fermi level less than 0.16 eV below the conduction-band bottom its energy is below zero, so it would form until it had pushed the Fermi level back.", "The size correction reaches 1.6 eV, so the energy at a charge of +4 is less sure. The charge −1 is stable by only 0.20 eV, which is within this method's error, so it may not be stable at all. At a charge of +2 it has in effect become Te on Hg's site beside a vacancy of Te. No barrier to that change was calculated, so a plain vacancy may persist, with other levels. Only the nearest neighbours are listed, so longer bonds may be left out.", "Another form of this crystal is 3 meV per atom lower, so this one may be unstable to a distortion that this supercell can't hold."]}, "run_times": {"this_property": ["Our DFT code, r²SCAN single point, 2 runs (8 atoms): 9 s (32 k-points) and 13 s (147 k-points) on 4 vCPUs (AMD EPYC).", "Our DFT code, r²SCAN single point with band energies, 3 runs (8 atoms): from 9 s (32 k-points, bands at 3 k-points) to 14 s (75 k-points, bands at 4 k-points) on 4 vCPUs (AMD EPYC), summing to 36 s.", "Our DFT code, HSE06 single point (8 atoms, 75 k-points): 50 s on 16 vCPUs (AMD EPYC).", "Our DFT code, r²SCAN DFPT Γ-point phonons, permittivity and Born charges with their ground state (8 atoms, 75 k-points, further k-points of its own for the field's response): 32 s on 16 vCPUs (AMD EPYC).", "pydefect, finite-size charge corrections, 38 runs: 2 to 3 s each on 4 vCPUs, summing to 85 s.", "Its runs, timed or not, include those on the perfect crystal, and any on an element, but not those behind its hull of competing phases."]}}